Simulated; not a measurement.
{"formula": "Li4MnSn2Se7", "space_group": "Cc", "property": "Mössbauer parameters", "of": {"nucleus": "119Sn"}, "method": {"name": "r²SCAN+rVV10", "program": "dft", "known_error": "In our tests its isomer shifts missed 27 measured ones by 0.12 mm/s on average, and its splittings were typically a quarter off, and too large for tin(II)."}, "notes": ["The parameters are for atoms at rest. Velocities are for the γ ray of 23.87 keV. The splitting has the sign of eQVzz, for the excited level's tabulated quadrupole moment Q of −132 mb (Stone, IAEA, INDC(NDS)-0833, 2021). A site's number counts its element's sites in the structure's order.", "The hyperfine field rests on the calculated magnetic order, leaves out its orbital and dipolar parts, and isn't given as a value. At Sb in Pd₂MnSb it was 15% too large (Phys. Rev. C 13, OSTI 7362589).", "The isomer shift is against CaSnO₃ or SnO₂, from the density at the nucleus by a straight line that is fitted to the measured shifts of 27 sites. How well it ranks similar crystals hasn't been tested.", "Spin–orbit coupling is left out, which can move the gradients at and beside Sn. In our tests it moved some heavy elements' by next to nothing, and Bi's in Bi₂Se₃ by over half.", "The gradients are those of the magnetic state, whose order, uneven filling of the orbitals or slight distortion can give a site a gradient or an asymmetry that the structure's symmetry forbids.", "Where the asymmetry is near 1, the signs and Vzz's axis say little.", "The remaining notes are on the crystal's structure and ground state.", "Without a U, the gap in r²SCAN+rVV10 of a compound with moments on an open d shell can be several times too narrow.", "r²SCAN+rVV10 can choose the wrong magnetic order, or give one to a crystal that really has none."], "values": {"sites": {"Sn1": {"isomer_shift_mm_per_s": 1.56, "quadrupole_splitting_mm_per_s": -0.84, "Vzz_1e21_V_per_m2": 8.91, "asymmetry": 0.91, "Vzz_axis": "at 80° to its shortest bond (to Se)", "contact_hyperfine_field_T": null}, "Sn2": {"isomer_shift_mm_per_s": 1.54, "quadrupole_splitting_mm_per_s": -0.74, "Vzz_1e21_V_per_m2": 8.32, "asymmetry": 0.7, "Vzz_axis": "towards a neighbouring Se", "contact_hyperfine_field_T": null}}, "mean_isomer_shift_mm_per_s": 1.55}, "structure": {"cell": {"a": 18.19, "b": 7.215, "c": 10.738, "beta": 93.21}, "sites": [["Li", "4a", 0, 0.1576, 0], ["Li", "4a", 0.0726, 0.3174, 0.3634], ["Li", "4a", 0.2132, 0.3273, 0.0775], ["Li", "4a", 0.3567, 0.3279, 0.7816], ["Mn", "4a", 0.2854, 0.1496, 0.4251], ["Sn", "4a", 0.1443, 0.1543, 0.7041], ["Sn", "4a", 0.4276, 0.1701, 0.1361], ["Se", "4a", 0.0384, 0.3391, 0.8015], ["Se", "4a", 0.1043, 0.1705, 0.1627], ["Se", "4a", 0.1825, 0.3374, 0.5169], ["Se", "4a", 0.2469, 0.1794, 0.8741], ["Se", "4a", 0.3225, 0.3326, 0.2362], ["Se", "4a", 0.3934, 0.1622, 0.5852], ["Se", "4a", 0.4621, 0.3345, 0.9446]], "relaxed_in": "r²SCAN+rVV10", "starting_structure": "a calculated one from the Materials Project"}, "ground_state": {"method": "r²SCAN+rVV10", "program": "dft", "energy_above_hull_meV_per_atom": 0, "magnetic_order": "antiferromagnetic"}, "notes_on_the_results": {"notes": ["At Sn1 the calculation gives a contact hyperfine field of size 1.2 T.", "At Sn2 the calculation gives a contact hyperfine field of size 0.6 T.", "By Löwdin's projections, Sn1's valence shell holds 1.24 s and 2.02 p electrons, of which the p orbital along the axis of Vzz holds 0.65 electrons, and the two across it 0.68 each on average; Sn2's valence shell holds 1.24 s and 2.04 p electrons, of which the p orbital along the axis of Vzz holds 0.66 electrons, and the two across it 0.69 each on average. These counts move charge from anions to cations, so they compare only between sites with like neighbours, and to about 0.03 electron. In our tests an imbalance of under 0.2 electron followed the gradient poorly. In a few test crystals an s electron was worth about +3.6 mm/s of shift, and a p electron −0.4."]}, "run_times": {"this_property": ["r²SCAN+rVV10 single point with electric field gradients (28 atoms, 60 k-points, spin-polarised): 96 s on 16 vCPUs (AMD EPYC).", "r²SCAN+rVV10 single point (28 atoms, 60 k-points, spin-polarised): 3.8 min on 16 vCPUs (AMD EPYC).", "Together these used 87 vCPU-minutes."]}}